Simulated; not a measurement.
{"formula": "MgSeO4·H2O", "space_group": "C2/c", "property": "elastic stiffness", "method": {"name": "r²SCAN, from the stresses under strains of about 1% with the atoms relaxed, at 0 K", "program": "dft", "known_error": "In our tests of r²SCAN on semiconductors and insulators without moments, the bulk modulus was typically 6% from the measured one (167 crystals), and the shear modulus 4%, mostly too high (57)."}, "notes": ["The constants are the independent ones, in Voigt's notation, with x along a and y in the plane of a and b.", "The first three moduli are a polycrystal's, as Hill's means of Reuss's and Voigt's bounds, and they give the sound speeds and the Debye temperature. The hydrostatic bulk modulus is a single crystal's, in the limit of zero pressure. The minimum conductivity is Cahill's estimate of what vibrations alone would carry in the same solid fully disordered, at high temperature, and isn't the crystal's.", "An elastically stable crystal can still have unstable vibrations.", "The remaining notes are on the crystal's structure and ground state.", "The gap in r²SCAN is typically 20 to 30% too narrow, by our tests."], "structure": {"cell": {"a": 6.954, "b": 8.146, "c": 7.629, "beta": 116.55}, "sites": [["Mg", "4c", 0.25, 0.25, 0], ["H", "8f", 0.0807, 0.0514, 0.7026], ["Se", "4e", 0, 0.4162, 0.25], ["O", "4e", 0, 0.8759, 0.25], ["O", "8f", 0.0176, 0.3029, 0.0815], ["O", "8f", 0.2165, 0.4669, 0.8496]], "relaxed_in": "r²SCAN", "starting_structure": "a calculated one from the Materials Project"}, "values": {"bulk_modulus_GPa": 50.9, "shear_modulus_GPa": 28.4, "young_modulus_GPa": 71.8, "poisson_ratio": 0.27, "elastically_stable": true, "elastic_constants_GPa": {"C11": 118, "C12": 51.0, "C13": 26.8, "C22": 85.0, "C23": 25.5, "C33": 79.4, "C44": 26.9, "C55": 40.0, "C66": 23.4, "C15": -23.7, "C25": -8.5, "C35": -9.6, "C46": 6.0}, "density_g_per_cm3": 3.18, "hydrostatic_bulk_modulus_GPa": 47.5, "bulk_modulus_bounds_GPa": [47.5, 54.3], "shear_modulus_bounds_GPa": [26.8, 30.0], "universal_anisotropy_index": 0.75, "bulk_over_shear_modulus": 1.79, "young_moduli_along_x_y_z_GPa": [77.7, 60.1, 69.6], "linear_compressibilities_along_x_y_z_per_TPa": [4.69, 6.71, 9.65], "longitudinal_sound_speed_km_per_s": 5.28, "transverse_sound_speed_km_per_s": 2.99, "mean_sound_speed_km_per_s": 3.32, "debye_temperature_K": 448, "minimum_lattice_thermal_conductivity_W_per_m_K": 1.3}, "ground_state": {"method": "r²SCAN", "program": "dft", "energy_above_hull_meV_per_atom": 0, "magnetic_order": "none"}, "run_times": {"this_property": ["r²SCAN relaxation in a fixed cell for the elastic constants, 9 runs (18 atoms, 96 k-points): from 8 s to 29 s (both of those: 5 steps) on 16 vCPUs, summing to 2.8 min."]}}